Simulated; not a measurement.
{"formula": "CaMoO4", "space_group": "C2/m", "property": "elastic stiffness", "method": {"name": "r²SCAN, from the stresses under small strains with the atoms relaxed, at 0 K", "program": "dft", "known_error": "In our tests of r²SCAN on semiconductors and insulators without moments, the bulk modulus was typically 6% from the measured one (167 crystals), and the shear modulus 4%, mostly too high (57)."}, "notes": ["The remaining notes are on the crystal's structure and ground state.", "In a wide-gap oxide of Ti, V, Nb, Ta, Mo or W, the gap in r²SCAN is typically 0 to 15% below the measured edge of absorption, by our tests."], "caution": "Some of these results are doubtful; see the notes after them.", "structure": {"cell": {"a": 10.997, "b": 10.059, "c": 7.465, "beta": 103.58}, "sites": [["Ca", "4g", 0, 0.1879, 0], ["Ca", "4i", 0.2117, 0, 0.3663], ["Mo", "4h", 0, 0.25, 0.5], ["Mo", "4i", 0.2684, 0, 0.9029], ["O", "4i", 0.1453, 0, 0.0316], ["O", "4i", 0.202, 0, 0.6658], ["O", "8j", 0.0445, 0.1551, 0.3218], ["O", "8j", 0.1272, 0.3491, 0.6037], ["O", "8j", 0.1418, 0.3566, 0.0397]], "relaxed_in": "r²SCAN", "starting_structure": "a guess, made by putting other elements into another crystal's structure, and relaxing or resizing it with learned potentials"}, "values": {"bulk_modulus_GPa": null, "shear_modulus_GPa": null, "young_modulus_GPa": null, "poisson_ratio": null, "elastically_stable": null, "elastic_constants_GPa": null, "density_g_per_cm3": 3.31}, "measured": ["Measured on CaMoO4 (powellite, I41/a): density 4.23 g/cm³ (specific gravity of mineral).", "Measured on CaMoO4 (powellite, tetragonal, I41/a): density 4.256 g/cm³ (X-ray).", "Measured on CaMoO4 (scheelite, I41/a): density 4.28 g/cm³."], "ground_state": {"method": "r²SCAN", "program": "dft", "energy_above_hull_meV_per_atom": 70, "magnetic_order": "none"}, "notes_on_the_results": {"notes": ["A strain of about 1% moves atoms by up to 0.35 Å, too far for the stresses to be taken as linear in it, so there are no reliable elastic constants. The crystal is very soft along that motion, or unstable. Atoms of the site O2, counting that element's sites in the structure's order, move furthest, one of them roughly along b, under the strain ε₂ = −1%, ε₄ = +1.5% (x along a and y in the plane of a and b).", "A linear fit to the stresses all the same gives, in GPa, C₁₁ = 105, C₁₂ = 60.6, C₁₃ = 35.2, C₂₂ = 84.0, C₂₃ = 23.0, C₃₃ = 137, C₄₄ = −9.5, C₅₅ = 13.9, C₆₆ = 33.1, C₁₅ = −1.4, C₂₅ = 1.1, C₃₅ = −15.0, C₄₆ = −16.0 (atoms relaxed under strains of about 1%, x along a and y in the plane of a and b). By those the crystal would be mechanically unstable. These numbers may be far off, and don't count as results.", "The remaining notes are on the crystal's structure and ground state.", "The crystal lies 70 meV per atom above another structure of this formula, a measured one (COD 1570754) in space group I4_1/a."]}, "run_times": {"this_property": ["r²SCAN relaxation in a fixed cell for the elastic constants, 8 runs (24 atoms, 50 k-points): from 19 s (5 steps) to 59 s (7 steps) on 16 vCPUs (AMD EPYC), summing to 4.8 min."]}}